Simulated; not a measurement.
{"formula": "AlPS4", "space_group": "I222", "property": "quasiparticle band gap", "method": {"name": "G₀W₀ from r²SCAN, without phonons or spin–orbit coupling", "program": "dft", "known_error": "In our tests on 44 semiconductors without heavy atoms, none an oxide, G₀W₀ from r²SCAN missed the measured band gap by 0.15 eV on average, and was more often too wide."}, "notes": ["Excitons absorb light below this gap: by some tens of meV in a covalent semiconductor, by up to several tenths of an eV in an oxide, and by 1 to 4 eV where molecular ions or separate groups, such as NO₂⁻ or VO₄³⁻, hold them.", "The DFT code gives the quasiparticle levels, and our own scripts extrapolate them in plane waves and k-points and interpolate them onto a denser mesh of k-points.", "Coordinates of k are in the reciprocal axes of the conventional cell."], "structure": {"cell": {"a": 5.652, "b": 5.681, "c": 9.124}, "sites": [["Al", "2a", 0, 0, 0], ["P", "2b", 0.5, 0, 0], ["S", "8k", 0.2233, 0.2941, 0.3765]], "relaxed_in": "r²SCAN+rVV10", "starting_structure": "a calculated one from the Materials Project"}, "values": {"band_gap_eV": 4.59, "gap_type": "indirect", "valence_top_at": "near k = (0, 0.58, 0)", "conduction_bottom_at": "zone-boundary point k = (0, 0, 1)", "least_direct_gap_eV": 4.8, "least_direct_gap_at": "zone-boundary point k = (0, 0, 1)", "numerical_error_eV": 0.06, "quasiparticle_weight_at_valence_top": 0.78, "quasiparticle_weight_at_conduction_bottom": 0.8, "gap_between_the_same_states_in_r²SCAN_eV": 2.78, "gap_between_the_same_states_with_bare_exchange_eV": 10.1}, "ground_state": {"method": "r²SCAN+rVV10", "program": "dft", "energy_above_hull_meV_per_atom": 10, "band_gap_eV": 2.75, "magnetic_order": "none"}, "notes_on_the_results": {"notes": ["G₀W₀ starts from r²SCAN without rVV10, whose gap on this structure is 2.78 eV.", "On 32 k-points, with the screening and the empty bands cut off at 100 eV, G₀W₀'s gap is an unconverged 4.47 eV. Extrapolating the mesh, from 16 and 32 points, changes that by +0.02 eV. Extrapolating the basis, by runs with harder PAW files and cutoffs of up to 260 eV on a coarser mesh, and by a remainder that is fitted to higher cutoffs in small cells, changes it by +0.11 eV. An edge lies between the mesh's points, where the correction is interpolated. The numerical error is about ±0.06 eV, mostly from the basis.", "The remaining notes are on the crystal's structure and ground state.", "The crystal lies 10 meV per atom above another structure of this formula, one built by analogy with a form of GaPS₄, in space group P2_1/c."]}, "run_times": {"this_property": ["G₀W₀@r²SCAN quasiparticle energies with their ground state, 6 runs (6 atoms): from 6 s (4 k-points, 349 bands, 100 eV screening cutoff) to 39 s (4 k-points, 1,415 bands, 260 eV screening cutoff) on 4 vCPUs (Intel Xeon), summing to 1.9 min.", "r²SCAN+rVV10 single point with band energies (6 atoms, 72 k-points, bands at 5 k-points): 9 s on 4 vCPUs (Intel Xeon).", "Together these used 8.2 vCPU-minutes."]}}